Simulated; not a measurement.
{"formula": "InOF", "space_group": "Fddd", "property": "surface energy and band edges", "of": {"face": "(0 1 1)", "termination": "half a plane of F, with O at 0.89 Å beneath it as cut"}, "method": {"name": "r²SCAN on a slab, with HSE06 for the band edges that are marked so", "program": "dft", "known_error": "In our tests on ten faces, ionisation energies were on average 0.4 eV off in HSE06 and 0.8 in r²SCAN, and up to 1.1 and 1.7 too low (MgO), and seven faces' affinities 0.3 and 0.4 eV off on average, and up to 0.9 and 1.2; the surface energy is untested."}, "notes": ["The cut leaves half of one plane on each side, and a face that ends in a whole plane can have very different values.", "The cut breaks 8.6 In–O (2.19 Å) and 4.3 In–F (2.14 Å) bonds per nm², for the two new faces together.", "The slab is bare and stoichiometric. A learned potential (PET-OMat) chose its cut and starting positions, from which r²SCAN relaxed it, with its middle held. A reconstruction may have been missed.", "The remaining notes are on the crystal's structure and ground state.", "The gap of an oxide of Zn, Cd, In or tetravalent Sn in r²SCAN is often half the real one."], "values": {"surface_energy_J_per_m2": 0.85, "ionisation_energy_eV": 7.19, "electron_affinity_eV": 5.05, "ionisation_energy_hse06_eV": 7.86, "electron_affinity_hse06_eV": 4.75, "gap_at_face_eV": 2.14, "tensile_surface_stress_averaged_over_directions_N_per_m": 3.6, "outer_atoms_move_out_from_slab_middle_A": {"F": -0.24}}, "structure": {"origin_choice": 2, "cell": {"a": 7.06, "b": 8.392, "c": 10.224}, "sites": [["In", "16f", 0.125, 0.4246, 0.125], ["O", "16g", 0.125, 0.125, 0.4884], ["F", "16c", 0, 0, 0]], "relaxed_in": "r²SCAN", "starting_structure": "a measured one from the Crystallography Open Database", "slab": {"atoms": 72, "thickness_A": 19.5, "surface_cell": {"a": 6.61, "b": 7.06, "gamma": 90.0}}}, "ground_state": {"method": "r²SCAN", "program": "dft", "energy_above_hull_meV_per_atom": 0, "magnetic_order": "none"}, "notes_on_the_results": {"notes": ["Relaxing forms new In–F bonds of 2.22 Å in place of severed ones."]}, "run_times": {"this_property": ["The learned potential PET-OMat, first guess at the structure, which DFT may not use (12 atoms): 9 s on 4 vCPUs (AMD EPYC).", "The learned potential PET-OMat, screening and relaxations of candidate slabs, 4 runs (at most 128 atoms): from 78 s (1 face) to 8.3 min (12 faces) on 16 vCPUs (Intel Xeon), summing to 13 min.", "r²SCAN relaxation in a fixed cell, 2 runs (cell with vacuum): 16 s (48 atoms, 9 k-points, 5 steps) and 44 s (72 atoms, 6 k-points, 9 steps) on 16 vCPUs (AMD EPYC).", "r²SCAN single point, 2 runs (cell with vacuum): 16 s (48 atoms, 12 k-points) and 22 s (72 atoms, 8 k-points) on 16 vCPUs.", "r²SCAN single point, 2 runs: 11 s (12 atoms, 96 k-points) and 16 s (24 atoms, 48 k-points) on 4 vCPUs (Intel Xeon 6975P-C).", "r²SCAN relaxation in a fixed cell, 4 runs (cell with vacuum): from 22 s (36 atoms, 9 k-points, 6 steps) to 3.2 min (120 atoms, 6 k-points, 7 steps) on 16 vCPUs (Intel Xeon), summing to 5.1 min.", "r²SCAN single point, 6 runs (cell with vacuum): from 11 s (36 atoms, 16 k-points) to 1.7 min (120 atoms, 8 k-points) on 16 vCPUs, summing to 4.9 min.", "r²SCAN single point, 3 runs: from 7 s (12 atoms, 80 k-points) to 46 s (48 atoms, 4 k-points, cell with vacuum) on 4 vCPUs (Intel Xeon), summing to 83 s.", "r²SCAN single point with band energies, 3 runs (cell with vacuum): from 93 s (72 atoms, 12 k-points, bands at 16 k-points) to 3.0 min (120 atoms, 8 k-points, bands at 17 k-points) on 16 vCPUs (Intel Xeon), summing to 6.3 min.", "r²SCAN single point with band energies, 2 runs (12 atoms, bands at 1 k-point): 7 s (75 k-points) and 11 s (4×4×4 k-mesh) on 4 vCPUs (Intel Xeon).", "HSE06 single point with band energies (12 atoms, 75 k-points, bands at 1 k-point): 13 s on 16 vCPUs (AMD EPYC 9R45).", "HSE06 single point, 3 runs (cell with vacuum): from 43 s (48 atoms, 4 k-points) to 2.1 min (72 atoms, 4 k-points) on 16 vCPUs (Intel Xeon), summing to 3.8 min.", "Together these used 9.4 vCPU-hours.", "These runs were for 3 cuts of its faces together."]}}